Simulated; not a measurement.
{"formula": "Rb2Se3O7", "space_group": "P-1", "property": "spin–orbit splittings at the band edges", "method": {"name": "r²SCAN with spin–orbit coupling", "program": "dft", "known_error": "In our tests on 11 semiconductors with no atom heavier than tellurium, r²SCAN's split-off energies were typically 5% under the measured ones (in Carrier and Wei, arXiv:cond-mat/0403409), while its gaps are usually too narrow, and its spin splittings have had only one test against measurement (Sakano et al., arXiv:1205.3005)."}, "notes": ["The bands, and so the gap, were made self-consistent with spin–orbit coupling, with no atom moved.", "The crystal has an inversion, which with time reversal keeps every level twofold, so no band's spins are split.", "Coordinates of k are in the reciprocal axes of the conventional cell.", "The remaining notes are on the crystal's structure and ground state.", "The gap in r²SCAN is typically 20 to 30% too narrow, by our tests."], "values": {"r²SCAN_gap_without_the_coupling_eV": 4.19, "r²SCAN_gap_with_the_coupling_eV": 4.19, "valence_top_at": "zone-boundary point k = (0, 0, 0.5)", "conduction_bottom_at": "near k = (0.17, 0.5, 0.67)", "valence_spin_splitting_meV": 0, "valence_spin_splitting_coefficient_α_eV_Å": 0, "conduction_spin_splitting_meV": 0, "conduction_spin_splitting_coefficient_α_eV_Å": 0}, "structure": {"cell": {"a": 6.564, "b": 6.989, "c": 11.144, "alpha": 76.95, "beta": 74.26, "gamma": 72.25}, "sites": [["Rb", "2i", 0.0484, 0.3423, 0.3364], ["Rb", "2i", 0.3009, 0.385, 0.9356], ["Se", "2i", 0.1145, 0.8581, 0.2088], ["Se", "2i", 0.3761, 0.9409, 0.8189], ["Se", "2i", 0.4593, 0.2549, 0.5592], ["O", "2i", 0.05, 0.7066, 0.1385], ["O", "2i", 0.1331, 0.9043, 0.7942], ["O", "2i", 0.1997, 0.2906, 0.5574], ["O", "2i", 0.2959, 0.9628, 0.1028], ["O", "2i", 0.4566, 0.4003, 0.6585], ["O", "2i", 0.4808, 0.0108, 0.3412], ["O", "2i", 0.4884, 0.296, 0.1501]], "relaxed_in": "r²SCAN", "starting_structure": "a guess, made by putting other elements into another crystal's structure, and relaxing or resizing it with learned potentials"}, "ground_state": {"method": "r²SCAN", "program": "dft", "energy_above_hull_meV_per_atom": 0, "magnetic_order": "none"}, "notes_on_the_results": {"notes": ["Without the coupling, neither edge is a threefold level that lies clear of the other bands, so no split-off energy is given."]}, "run_times": {"this_property": ["r²SCAN+SOC single point with band energies (24 atoms, 24 k-points, with a search for the band edges over many further k-points): 36 s on 16 vCPUs (Intel Xeon)."]}}